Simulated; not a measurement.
{"formula": "Mg5Au4Zn4", "space_group": "I4/m", "property": "optical response and colour of a metal", "method": {"name": "r²SCAN", "program": "dft", "known_error": "In our tests on 21 metals, its reflectance near 633 nm missed the measured one by 4 percentage points in the median, but by 19 to 28 in copper, TiN and AuAl₂, and in an earlier test by 38 in VN."}, "notes": ["The spectrum is that of independent particles, without local fields or spin–orbit coupling. The free electrons' damping isn't calculated, but taken as 0.1 eV. The transitions between bands are smeared by 0.1 eV, and their lifetimes, which would smooth peaks and dips, are left out.", "A reflectance is a flat surface's at normal incidence, and the colour is that of its mirror reflection in daylight. They and ε are means over polarisations. The film is free-standing and has that mean ε, and the sunlight is AM1.5G. The sphere is far smaller than the wavelength, and a value for a range is a mean over photon energy.", "r²SCAN puts the filled d bands of Au too high, so any transitions from them begin too low, in a true metal by some tenths of an eV.", "The lowest plasmon is taken as the first energy at which ε₁ rises through zero with an ε₂ under 2, or under 5 if that zero is sharp. The strongest peak of energy loss can lie far higher. Over 8 eV ε₁ often grazes zero, so the plasmon can be many eV wide, and another zero could have counted. Its energy hasn't been tested against measurement."], "values": {"unscreened_plasma_energy_of_free_electrons_eV": 5.71, "least_unscreened_plasma_energy_over_polarisations_eV": 5.16, "polarisation_of_plasmon_and_onset": "along c", "lowest_plasmon_eV": 9.14, "interband_onset_eV": null, "reflectance_percent": {"450 nm": 79, "550 nm": 79, "633 nm": 79, "650 nm": 79}, "permittivity_at_633_nm": {"ε1": -23, "ε2": 19}, "interband_ε2": {"0.5 eV": 152, "0.75 eV": 88, "1 eV": 65, "1.25 eV": 44, "1.5 eV": 26, "2 eV": 18, "3 eV": 6.3, "5 eV": 2.3}, "plasmonic_quality_−ε1/ε2_at_633_nm": 1.2, "colour_CIELAB": {"L*": 91, "a*": -1, "b*": 0, "C*": 1}, "sunlight_absorbed_by_an_opaque_piece_percent": 19, "daylight_through_a_10_nm_film_percent": 20, "width_of_hyperbolic_range_eV": 0.0, "absorption_of_a_small_sphere_in_water_um2_per_um3": {"400 to 700 nm": 10, "700 to 1350 nm": 1.9}, "mean_interband_ε2_from_800_to_2500_nm": 68}, "structure": {"cell": {"a": 10.853, "c": 3.939}, "sites": [["Mg", "2a", 0, 0, 0], ["Mg", "8h", 0.2936, 0.3679, 0], ["Au", "8h", 0.0595, 0.2399, 0], ["Zn", "8h", 0.1021, 0.5736, 0]], "relaxed_in": "r²SCAN", "starting_structure": "a calculated one from the Alexandria database"}, "ground_state": {"method": "r²SCAN", "program": "dft", "energy_above_hull_meV_per_atom": 31, "magnetic_order": "none"}, "notes_on_the_results": {"notes": ["The free electrons' plasma energy is 5.71 eV (5.2 across c and 6.7 along c). The plasmon is given for light polarised along c, where the crystal conducts best. With the transitions between bands, the lowest plasmon lies at 9.14 eV, where that polarisation's ε₁ rises through zero and ε₂, with the free electrons' part, is 1.3.", "Up to 8 eV, the mean ε₂ of the transitions between bands has a local peak of 2.8 at 5.5 eV. For light polarised along c, the ε₂ of the transitions between bands is already over 1 at 0.3 eV, the lowest energy that is looked at, so no onset is given. A clear window, in which it stays under 1 just above the plasmon, is looked for only where the plasmon lies under 5 eV.", "At 633 nm, depending on the polarisation, it reflects 78% across c and 81% along c, a contrast of 3 points.", "Between 0.5 and 5 eV, a small sphere of it in water absorbs with its most prominent peak at 4.71 eV, where its cross-section for each volume is 229 μm² per μm³ and ε is −3.0 + 2.1i. The sphere's plasmon needs ε₁ near −3.5 and a small ε₂."]}, "run_times": {"this_property": ["r²SCAN single point with independent-particle optics (13 atoms, 324 k-points, 162-point k-mesh for the optics, 158 bands, k·p interpolation between the k-points): 1.8 min on 4 vCPUs (AMD EPYC)."]}}